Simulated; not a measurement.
{"formula": "Mn2Ni", "space_group": "Pnma", "property": "electric field gradients and quadrupole couplings", "method": {"name": "r²SCAN", "program": "our DFT code", "known_error": "In our tests on 74 crystals, none a known magnet or with a U, 83 quadrupole couplings lay typically 10% from the measured ones, but small ones can be far off, and in four salts with nearly degenerate d orbitals Fe's Mössbauer splittings were mostly 1.6 to 3 times too large."}, "notes": ["The gradients are for atoms at rest. Vzz is the tensor's principal value of largest size. A coupling is the size of eQVzz/h, for the isotope's tabulated quadrupole moment Q (Stone, IAEA, INDC(NDS)-0833, 2021). A site's number counts its element's sites in the structure's order.", "The gradient at Ni is less sure than the known error says. In our repeats of gradients over 0.3 × 10²¹ V/m² that passed our other checks, our DFT code's and VASP's sizes differed by over a quarter at 17 of 48 sites of Ni and 12 of 44 of Ir, against 4% of all others.", "The gradients are those of the magnetic state, whose order, uneven filling of the orbitals or slight distortion can give a site a gradient or an asymmetry that the structure's symmetry forbids. Where it makes a site's atoms differ, the largest is given. An NQR line leaves out the hyperfine field of that order, which would split it.", "The remaining notes are on the crystal's structure and ground state.", "r²SCAN can give a metal moments that are too large, or that the real one lacks, and can choose the wrong order.", "r²SCAN's large moments on Mn made several metals' volumes over 5% too large in our tests."], "caution": "Some of these results are doubtful; see the notes after them.", "structure": {"cell": {"a": 5.025, "b": 4.076, "c": 7.577}, "sites": [["Mn", "4c", 0.0826, 0.25, 0.2785], ["Mn", "4c", 0.1528, 0.25, 0.9363], ["Ni", "4c", 0.1539, 0.25, 0.603]], "relaxed_in": "r²SCAN", "starting_structure": "a calculated one from the Alexandria database"}, "values": {"sites": {"Mn1": {"Vzz_1e21_V_per_m2": 3.55, "asymmetry": 0.76, "Vzz_axis": "towards a neighbouring Mn", "isotope": "55Mn", "quadrupole_coupling_size_MHz": 28.3, "highest_NQR_line_MHz": 7.79}, "Mn2": {"Vzz_1e21_V_per_m2": 1.04, "asymmetry": 0.49, "Vzz_axis": "at 28° to its shortest bond (to Ni)", "isotope": "55Mn", "quadrupole_coupling_size_MHz": 8.32, "highest_NQR_line_MHz": 2.39}, "Ni": {"Vzz_1e21_V_per_m2": -1.49, "asymmetry": 0.38, "isotope": "61Ni", "quadrupole_coupling_size_MHz": 5.84, "highest_NQR_line_MHz": 2.99}}}, "ground_state": {"method": "r²SCAN", "program": "our DFT code", "energy_above_hull_meV_per_atom": 41, "magnetic_order": "antiferromagnetic"}, "notes_on_the_results": {"notes": ["By Löwdin's projections, Mn1's d orbitals hold 5.62 electrons, and dxy + dx²−y² − (dxz + dyz)/2 − dz² is +0.05, with z along the axis of Vzz; Mn2's d orbitals hold 5.61 electrons, and dxy + dx²−y² − (dxz + dyz)/2 − dz² is +0.01, with z along the axis of Vzz. These counts move charge from anions to cations, so they compare only between sites with like neighbours, and to about 0.03 electron. A positive imbalance makes Vzz more positive, but uneven p orbitals, which aren't counted, often outweigh it.", "At Ni, a coarser mesh of k-points may change the gradient by up to a quarter, or by 0.04 × 10²¹ V/m² where it is small.", "The remaining notes are on the crystal's structure and ground state.", "In its magnetic order, a distortion strains the crystal by up to 0.2% and shifts atoms by up to 0.09 Å, which is averaged out in the structure that is given."]}, "run_times": {"this_property": ["Our DFT code, r²SCAN single point with electric field gradients, 2 runs (24 atoms, spin-polarised): 79 s (288 k-points) and 2.3 min (648 k-points) on 16 vCPUs (AMD EPYC).", "Our DFT code, r²SCAN single point (24 atoms, 288 k-points, spin-polarised): 2.8 min on 16 vCPUs (AMD EPYC).", "Together these used 1.7 vCPU-hours."]}}